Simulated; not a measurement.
{"material": "amorphous SiO₂/largely crystalline HfO₂ with an oxide layer of 75% Sc and 25% Mg", "family": "dipole layers between amorphous silica and largely crystalline hafnia", "design": {"dopant": "Mg", "codopant": "Sc", "share": 75}, "added_cations_1e14_per_cm2": {"Mg": 1.81, "Sc": 5.44}, "method": "Learned potentials made this structure. NEP89 quenched the two films, and PET-MAD relaxed them, and then, with every mass set to 25 u, melted the middle of the stack at 5000 K, held it at 3200 K for 4.5 ps, cooled it to 1400 K in 9 ps and then to 100 K, and relaxed it. r²SCAN at 500 eV (PAW, Γ point, dipole correction) then relaxed it for up to 12 steps, towards 0.12 eV/Å. Atoms tagged 0 stayed where the potentials put them, and those tagged 2 moved as one body. The undoped stacks' and crystalline oxides' values were calculated beforehand in the DFT code, with the same PAW files. A threshold shift is the vacuum step of a blank, which is the same stack with a layer of HfO₂, less this stack's.", "check_against_measurements": "This method missed its check: for six elements, differences between mean shifts were 0.32 V off, where 0.25 was allowed and predicting no change gives 0.44. That supports a large change's direction, and not its size. The other quantities are unchecked. Measured with Sc alone, in other stacks: −0.05 V for a whole film of its oxide, with fixed charge taken out (Adachi et al., ECS Transactions 11(4), 157, 2007).", "limits": "There is no silicon channel, gate metal or fixed charge, and the layer was put at the interface by hand. The potentials have no explicit long-range electrostatics. PET-MAD's energies favour large dipoles more than r²SCAN's do, so it probably exaggerates differences between layers. The slab's free faces can set its gap. The melt's height is fixed by an assumed volume for each oxide, which the added thickness mostly repeats.", "note": "This is one small glass. Its step scatters from glass to glass by 0.6 to 1.2 V, depending on the layer, so only the mean of many is a prediction. A state's shares are as the DFT code divides it among the atoms, and another division would give other shares.", "zero_of_the_shifts": "The blank only adds HfO₂ to HfO₂, which should shift nothing, yet its vacuum step lies 0.26 ± 0.05 V from that of the stack with no layer, for an unknown cause. So the zero of these shifts is unsure by about that much, and those from the blank were mostly more negative than the measured ones. This layer's mean shift is negative from the blank and positive from the stack with no layer, so the calculation doesn't show which way it moves a threshold.", "threshold_shift_of_all_cells_V": {"mean": -0.183, "standard_error": 0.07, "cells": 128, "mean_from_the_stack_with_no_layer": 0.082}, "r2SCAN": {"vacuum_step_hafnia_less_silica_eV": -2.777, "slab_gap_eV": 3.413, "highest_filled_state_shares": {"Si": 0.02, "O": 0.94, "Hf": 0.01, "Sc": 0.03, "Mg": 0.01}, "lowest_empty_state_shares": {"Si": 0.0, "O": 0.39, "Hf": 0.61, "Sc": 0.0, "Mg": 0.0}, "threshold_shift_V": 0.756, "largest_force_left_eV_per_angstrom": 0.098, "dopants": {"Mg": {"effective_coordination_number": 3.89, "oxygen_bond_angstrom": 1.981, "share_of_its_oxygens_on_Si": 0.44, "share_of_its_oxygens_on_Hf": 0.67}, "Sc": {"effective_coordination_number": 5.07, "oxygen_bond_angstrom": 2.074, "share_of_its_oxygens_on_Si": 0.41, "share_of_its_oxygens_on_Hf": 0.67}}, "Si_O_Si_bridges": 41, "oxygens_on_one_Si": 14, "O_O_bonds": 0}, "structure_from_the_learned_potentials": {"cell_angstrom": [10.5, 10.5, 28.0], "elements": "Si O O Si O O Si O O O O O O O O O O O Si Si O Si O O O O Si Si O O Si O O Si Si O Si O Si Si O O O O Si Si O O O O O O O Si Si O O O Si Si Si O O Si O O O Si O O O Si O Hf Hf O Hf O O O Hf O O Hf O O O O O O Hf Hf Hf O O O O Hf O Hf Hf O O Hf Hf O O Hf O Hf Hf O Hf O Hf O Hf O O O O O Hf O O Hf O O O Hf O O O O O O O O O O O Hf O Hf O O O Sc Sc O O O Mg O O O O Sc Sc Sc Sc Mg O", "tags": "1101100101110010011011110110010001000101000001111001001000110110100010101112221221122122211212112222111212211222211211112211221211212112212211121111111111111111111", "positions_angstrom": [[5.018, 9.365, 10.879], [3.506, 6.692, 9.563], [6.627, 9.704, 5.191], [9.913, 3.149, 12.132], [8.144, 6.338, 12.123], [6.718, 4.893, 7.385], [4.509, 2.993, 8.098], [5.875, 2.953, 8.975], [7.6, 8.615, 7.483], [0.315, 2.341, 13.156], [5.892, 6.159, 10.661], [8.898, 9.618, 9.51], [5.556, 5.339, 5.048], [1.045, 4.351, 5.708], [3.936, 9.807, 9.682], [8.348, 3.036, 8.048], [1.243, 9.675, 5.322], [7.748, 4.636, 9.936], [8.978, 5.654, 13.374], [0.204, 8.68, 6.098], [4.435, 8.005, 11.552], [7.152, 3.305, 13.382], [4.888, 7.159, 14.957], [0.932, 9.412, 10.228], [4.457, 6.346, 7.167], [8.304, 2.836, 12.368], [4.346, 6.485, 10.938], [7.862, 9.688, 6.268], [9.864, 2.401, 6.011], [7.694, 0.121, 18.648], [4.021, 10.445, 8.207], [7.293, 3.114, 5.6], [2.915, 6.08, 5.074], [0.661, 2.226, 9.414], [3.371, 5.82, 8.23], [4.822, 3.277, 6.518], [7.117, 3.914, 8.628], [8.035, 7.174, 9.611], [1.555, 5.878, 5.964], [7.484, 6.07, 10.639], [3.652, 4.265, 8.647], [3.831, 10.454, 5.087], [1.917, 5.953, 7.545], [3.85, 1.557, 8.297], [6.113, 4.17, 6.046], [3.247, 7.207, 14.804], [6.392, 9.186, 10.031], [5.189, 0.192, 15.119], [5.741, 3.663, 12.749], [1.891, 1.73, 5.94], [5.171, 9.845, 7.226], [1.963, 1.772, 10.229], [8.015, 0.734, 6.756], [0.844, 2.901, 6.444], [6.447, 1.142, 15.632], [9.223, 9.119, 5.59], [2.683, 10.059, 7.372], [0.941, 3.118, 8.058], [10.444, 9.811, 9.045], [7.681, 8.665, 9.128], [2.395, 0.167, 5.885], [7.729, 4.743, 14.097], [2.638, 5.869, 14.06], [8.362, 2.306, 6.577], [10.487, 0.905, 8.729], [4.749, 7.971, 5.168], [0.517, 7.113, 5.706], [4.431, 6.442, 5.553], [9.734, 6.456, 14.59], [0.293, 8.938, 7.705], [10.215, 2.971, 10.543], [5.069, 9.499, 5.627], [4.95, 9.03, 17.289], [6.744, 2.052, 18.788], [9.433, 3.747, 17.377], [3.811, 9.053, 21.133], [4.929, 7.304, 21.422], [6.294, 0.301, 22.894], [4.944, 4.271, 15.259], [3.81, 5.558, 21.134], [4.926, 0.303, 21.419], [10.312, 7.258, 19.369], [10.075, 4.729, 12.629], [7.592, 9.047, 22.523], [3.811, 2.055, 21.132], [7.934, 5.259, 16.98], [9.062, 5.55, 21.134], [6.338, 2.047, 20.936], [8.736, 0.297, 22.945], [2.287, 7.564, 18.886], [8.887, 7.151, 16.801], [2.344, 9.051, 22.527], [1.207, 5.762, 18.882], [3.487, 3.805, 22.946], [3.126, 2.469, 13.58], [2.275, 10.374, 18.332], [8.736, 3.796, 22.943], [4.926, 3.806, 21.42], [8.741, 7.299, 22.951], [7.589, 2.046, 22.52], [3.86, 0.412, 17.152], [8.14, 2.181, 17.155], [3.163, 2.219, 17.993], [2.341, 2.054, 22.522], [3.925, 4.211, 13.463], [1.045, 3.804, 22.896], [9.063, 9.047, 21.133], [0.841, 8.973, 18.84], [5.344, 5.649, 17.309], [10.18, 7.299, 21.425], [10.176, 3.798, 21.42], [1.092, 9.042, 20.942], [7.591, 5.548, 22.523], [0.191, 1.958, 17.297], [6.36, 9.118, 18.86], [3.493, 7.306, 22.953], [1.37, 1.799, 18.843], [7.619, 7.458, 18.387], [5.59, 1.826, 16.941], [5.172, 0.366, 19.245], [6.34, 9.045, 20.938], [6.299, 7.299, 22.896], [3.985, 3.892, 17.078], [0.308, 3.798, 19.103], [6.295, 3.802, 22.894], [2.341, 5.554, 22.526], [5.353, 3.722, 19.076], [1.088, 2.047, 20.938], [7.919, 3.799, 19.079], [9.27, 0.396, 16.936], [6.339, 5.549, 20.938], [10.436, 0.304, 19.291], [1.089, 5.548, 20.94], [10.247, 3.773, 15.537], [2.98, 5.144, 18.269], [3.487, 0.305, 22.944], [9.06, 2.046, 21.13], [7.489, 10.429, 15.946], [1.05, 7.298, 22.901], [1.045, 0.303, 22.895], [9.977, 8.902, 17.244], [6.692, 5.452, 18.817], [5.234, 7.283, 19.365], [10.177, 0.298, 21.42], [6.968, 2.212, 14.579], [4.71, 0.008, 11.964], [2.35, 3.825, 15.882], [6.345, 5.741, 15.499], [3.894, 7.107, 17.802], [2.843, 8.663, 14.335], [2.617, 0.646, 15.632], [1.93, 0.091, 12.929], [1.295, 9.791, 14.561], [3.728, 5.324, 11.812], [7.412, 7.53, 15.584], [10.355, 0.391, 15.299], [0.032, 5.768, 17.207], [3.673, 0.556, 13.661], [1.053, 5.346, 15.374], [2.257, 0.049, 11.023], [1.059, 2.188, 14.942], [5.959, 8.835, 15.464], [2.516, 6.945, 16.265]]}, "structure_after_r2SCAN": {"cell_angstrom": [10.5, 10.5, 28.0], "elements": "Si O O Si O O Si O O O O O O O O O O O Si Si O Si O O O O Si Si O O Si O O Si Si O Si O Si Si O O O O Si Si O O O O O O O Si Si O O O Si Si Si O O Si O O O Si O O O Si O Hf Hf O Hf O O O Hf O O Hf O O O O O O Hf Hf Hf O O O O Hf O Hf Hf O O Hf Hf O O Hf O Hf Hf O Hf O Hf O Hf O O O O O Hf O O Hf O O O Hf O O O O O O O O O O O Hf O Hf O O O Sc Sc O O O Mg O O O O Sc Sc Sc Sc Mg O", "tags": "1101100101110010011011110110010001000101000001111001001000110110100010101112221221122122211212112222111212211222211211112211221211212112212211121111111111111111111", "positions_angstrom": [[5.058, 9.354, 10.845], [3.507, 6.694, 9.568], [6.627, 9.704, 5.191], [9.891, 2.903, 12.017], [8.156, 6.213, 12.122], [6.718, 4.893, 7.385], [4.509, 2.993, 8.098], [5.87, 2.966, 8.986], [7.6, 8.615, 7.483], [0.308, 2.01, 12.942], [5.956, 6.243, 10.547], [8.891, 9.668, 9.494], [5.556, 5.339, 5.048], [1.045, 4.351, 5.708], [3.939, 9.79, 9.679], [8.348, 3.036, 8.048], [1.243, 9.675, 5.322], [7.769, 4.624, 9.932], [8.916, 5.372, 13.3], [0.204, 8.68, 6.098], [4.478, 8.006, 11.546], [7.133, 2.94, 13.207], [4.824, 6.724, 14.802], [0.906, 9.395, 10.223], [4.457, 6.346, 7.167], [8.302, 2.515, 12.212], [4.413, 6.501, 10.895], [7.862, 9.688, 6.268], [9.864, 2.401, 6.011], [7.745, -0.338, 18.447], [4.021, 10.445, 8.207], [7.293, 3.114, 5.6], [2.915, 6.08, 5.074], [0.684, 2.19, 9.364], [3.371, 5.82, 8.23], [4.822, 3.277, 6.518], [7.117, 3.914, 8.628], [8.157, 7.202, 9.645], [1.555, 5.878, 5.964], [7.538, 6.07, 10.597], [3.652, 4.265, 8.647], [3.831, 10.454, 5.087], [1.917, 5.953, 7.545], [3.85, 1.557, 8.297], [6.113, 4.17, 6.046], [3.177, 6.724, 14.674], [6.411, 9.156, 9.991], [5.234, -0.208, 14.977], [5.727, 3.247, 12.547], [1.891, 1.73, 5.94], [5.171, 9.845, 7.226], [1.973, 1.757, 10.216], [8.015, 0.734, 6.756], [0.844, 2.901, 6.444], [6.505, 0.745, 15.469], [9.223, 9.119, 5.59], [2.683, 10.059, 7.372], [0.941, 3.118, 8.058], [10.438, 9.806, 9.026], [7.716, 8.662, 9.115], [2.395, 0.167, 5.885], [7.66, 4.406, 13.918], [2.571, 5.373, 13.943], [8.362, 2.306, 6.577], [10.539, 0.877, 8.66], [4.749, 7.971, 5.168], [0.517, 7.113, 5.706], [4.431, 6.442, 5.553], [9.661, 6.102, 14.565], [0.293, 8.938, 7.705], [10.183, 2.904, 10.437], [5.069, 9.499, 5.627], [5.001, 8.577, 17.109], [6.8, 1.611, 18.602], [9.46, 3.293, 17.201], [3.913, 8.591, 20.941], [5.031, 6.843, 21.229], [6.396, -0.16, 22.702], [4.865, 3.884, 15.072], [3.912, 5.096, 20.941], [5.028, -0.158, 21.227], [10.379, 6.801, 19.183], [10.03, 4.45, 12.6], [7.694, 8.585, 22.33], [3.913, 1.594, 20.939], [7.947, 4.816, 16.793], [9.164, 5.089, 20.941], [6.44, 1.586, 20.743], [8.838, -0.164, 22.752], [2.335, 7.12, 18.71], [8.92, 6.697, 16.575], [2.446, 8.59, 22.334], [1.263, 5.302, 18.685], [3.589, 3.344, 22.753], [3.02, 2.251, 13.479], [2.308, 9.914, 18.113], [8.838, 3.334, 22.751], [5.028, 3.345, 21.227], [8.843, 6.838, 22.758], [7.691, 1.585, 22.328], [3.93, -0.025, 17.018], [8.158, 1.729, 16.952], [3.236, 1.764, 17.885], [2.443, 1.592, 22.329], [3.961, 3.911, 13.232], [1.147, 3.342, 22.703], [9.165, 8.585, 20.94], [0.888, 8.515, 18.638], [5.369, 5.189, 17.149], [10.282, 6.837, 21.233], [10.278, 3.337, 21.228], [1.194, 8.581, 20.75], [7.694, 5.086, 22.33], [0.2, 1.514, 17.12], [6.432, 8.647, 18.659], [3.595, 6.844, 22.76], [1.409, 1.349, 18.638], [7.667, 7.006, 18.212], [5.638, 1.415, 16.775], [5.234, -0.092, 19.059], [6.442, 8.584, 20.746], [6.401, 6.838, 22.703], [3.972, 3.452, 16.933], [0.362, 3.334, 18.939], [6.397, 3.34, 22.701], [2.443, 5.093, 22.333], [5.425, 3.268, 18.919], [1.19, 1.586, 20.745], [7.985, 3.348, 18.889], [9.309, -0.053, 16.735], [6.441, 5.088, 20.745], [10.5, -0.159, 19.111], [1.191, 5.086, 20.747], [10.203, 3.313, 15.334], [3.075, 4.711, 18.185], [3.589, -0.156, 22.752], [9.163, 1.585, 20.937], [7.545, 10.021, 15.729], [1.152, 6.837, 22.708], [1.148, -0.158, 22.703], [10.013, 8.448, 17.038], [6.751, 5.013, 18.62], [5.299, 6.828, 19.181], [10.279, -0.164, 21.228], [6.96, 1.843, 14.403], [4.818, 0.002, 11.93], [2.255, 3.383, 15.912], [6.306, 5.332, 15.351], [3.939, 6.67, 17.631], [2.7, 8.132, 14.178], [2.696, 0.292, 15.499], [2.015, -0.138, 12.897], [1.317, 9.378, 14.367], [3.906, 5.309, 11.794], [7.356, 7.105, 15.452], [10.398, -0.031, 15.105], [0.036, 5.273, 17.052], [3.737, 0.401, 13.603], [1.023, 4.853, 15.224], [2.25, 0.012, 10.972], [1.072, 1.754, 14.715], [5.934, 8.411, 15.246], [2.508, 6.429, 16.153]]}, "run_times": ["melt and quench of 2 cells with the learned potential PET-MAD, 64 runs (163 atoms): 2,967 to 6,470 s each on 4 vCPUs (AMD EPYC, Intel Xeon).", "r²SCAN relaxation, 128 runs (163 atoms): 99 to 826 s each on 16 vCPUs (AMD EPYC, Intel Xeon).", "HSE06 single point, 4 runs (163 atoms): 669 to 952 s each on 16 vCPUs (Intel Xeon)."]}